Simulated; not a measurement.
{"material": "amorphous SiO₂/largely crystalline HfO₂ with an oxide layer of 75% Al and 25% Gd", "family": "dipole layers between amorphous silica and largely crystalline hafnia", "design": {"dopant": "Al", "codopant": "Gd", "share": 25}, "added_cations_1e14_per_cm2": {"Al": 5.44, "Gd": 1.81}, "method": "Learned potentials made this structure. NEP89 quenched the two films, and PET-MAD relaxed them, and then, with every mass set to 25 u, melted the middle of the stack at 5000 K, held it at 3200 K for 4.5 ps, cooled it to 1400 K in 9 ps and then to 100 K, and relaxed it. r²SCAN in VASP at 420 eV (PAW, Γ point, dipole correction) then relaxed it for up to 12 steps, towards 0.12 eV/Å. Atoms tagged 0 stayed where the potentials put them, and those tagged 2 moved as one body. A threshold shift is the vacuum step of a blank, which is the same stack with a layer of HfO₂, less this stack's. The learned potential is poor for open 4f shells, so it melted Y in place of Gd, and only the DFT relaxation tells the two apart. There Gd is trivalent, with its 4f electrons held in the core, so their levels are left out of the gap. Our DFT code has no PAW file of Eu, Gd or Yb with 4f in the core, so VASP calculated these cells. The undoped ones are our DFT code's.", "check_against_measurements": "This method missed its check: for six elements, differences between mean shifts were 0.32 V off, where 0.25 was allowed and predicting no change gives 0.44. That supports a large change's direction, and not its size. The other quantities are unchecked. Measured with Al alone, in other stacks: +40 mV for each 10¹⁴/cm² (Suarez-Segovia et al., IEEE Electron Device Letters), and +0.12 V for 0.56 nm of its oxide (Zheng et al., IEEE Transactions on Electron Devices, 2022). Measured with Gd alone, in other stacks: about −0.35 V from a cap of unknown dose, though +0.11 V without the gate's silicon overlayer (Caraveo-Frescas et al., Applied Physics Letters, 2012).", "limits": "There is no silicon channel, gate metal or fixed charge, and the layer was put at the interface by hand. The potentials have no explicit long-range electrostatics. PET-MAD's energies favour large dipoles more than r²SCAN's do, so it probably exaggerates differences between layers. The slab's free faces can set its gap. The melt's height is fixed by an assumed volume for each oxide, which the added thickness mostly repeats.", "note": "This is one small glass. Its step scatters from glass to glass by 0.6 to 1.2 V, depending on the layer, so only the mean of many is a prediction. A state's shares are of its weight inside VASP's PAW spheres, and another division would give other shares.", "zero_of_the_shifts": "The blank only adds HfO₂ to HfO₂, which should shift nothing, yet its vacuum step lies 0.26 ± 0.05 V from that of the stack with no layer, for an unknown cause. So the zero of these shifts is unsure by about that much, and those from the blank were mostly more negative than the measured ones. This layer's mean shift is negative from the blank and positive from the stack with no layer, so the calculation doesn't show which way it moves a threshold.", "threshold_shift_of_all_cells_V": {"mean": -0.094, "standard_error": 0.076, "cells": 127, "mean_from_the_stack_with_no_layer": 0.171}, "r2SCAN": {"vacuum_step_hafnia_less_silica_eV": -0.983, "slab_gap_eV": 4.574, "highest_filled_state_shares": {"Si": 0.0, "O": 0.95, "Hf": 0.05, "Gd": 0.0, "Al": 0.0}, "lowest_empty_state_shares": {"Si": 0.0, "O": 0.14, "Hf": 0.86, "Gd": 0.0, "Al": 0.0}, "threshold_shift_V": -0.87, "largest_force_left_eV_per_angstrom": 0.096, "dopants": {"Al": {"effective_coordination_number": 3.97, "oxygen_bond_angstrom": 1.777, "share_of_its_oxygens_on_Si": 0.35, "share_of_its_oxygens_on_Hf": 0.47}, "Gd": {"effective_coordination_number": 5.25, "oxygen_bond_angstrom": 2.298, "share_of_its_oxygens_on_Si": 0.4, "share_of_its_oxygens_on_Hf": 0.5}}, "Si_O_Si_bridges": 44, "oxygens_on_one_Si": 8, "O_O_bonds": 0}, "structure_from_the_learned_potentials": {"cell_angstrom": [10.5, 10.5, 29.0], "elements": "Si Si Si O O O O O Si O O O O O O O O O Si O Si O O O Si O O O O O Si O Si O O Si Si O Si Si Si O O O Si O O O Si O O Si O Si Si O O O O O O O O Si O O O Si Si O Si Si Hf O O Hf Hf O Hf O O O O O O Hf O Hf O Hf Hf O O Hf Hf O O O O Hf O O Hf O O O O Hf Hf Hf O Hf O O O O O Hf O O O O O Hf O Hf Hf O Hf O O O Hf O Hf O O O O O Hf O O O O O Gd O O Al O Gd O O O Al Al O Al O O O Al Al", "tags": "10100011001001011011010010101011010110001111011001101101000110010101100012212221222112122222121212221112112111221111212111212122111122222121112111111111111111111111", "positions_angstrom": [[5.15, 9.446, 10.76], [5.356, 6.507, 6.053], [5.556, 1.596, 9.378], [4.18, 5.397, 5.892], [1.628, 4.806, 5.82], [1.114, 8.47, 7.987], [5.254, 2.523, 10.669], [5.505, 4.238, 12.538], [8.049, 5.33, 6.265], [6.78, 2.412, 8.718], [10.101, 1.311, 12.989], [6.089, 2.103, 6.201], [2.906, 4.525, 8.116], [2.866, 3.815, 12.615], [0.042, 10.028, 6.188], [7.774, 2.722, 11.962], [3.788, 6.212, 13.272], [6.75, 5.894, 5.459], [2.874, 5.59, 9.397], [5.549, 9.492, 12.344], [1.043, 8.726, 6.395], [5.508, 8.064, 9.977], [2.514, 9.02, 5.835], [9.442, 9.755, 8.521], [0.439, 1.73, 9.715], [4.476, 9.098, 7.739], [3.546, 9.565, 10.554], [7.927, 3.803, 6.773], [1.991, 9.893, 12.564], [8.487, 1.21, 6.97], [0.232, 4.649, 10.598], [1.71, 0.946, 10.353], [0.017, 8.71, 9.145], [10.37, 4.649, 12.182], [3.513, 2.834, 6.179], [2.462, 3.271, 14.129], [8.868, 1.435, 11.949], [0.571, 7.324, 5.734], [4.574, 1.642, 6.552], [4.758, 7.742, 8.573], [6.11, 2.801, 12.044], [9.523, 1.381, 10.447], [5.918, 0.139, 9.985], [5.744, 1.56, 13.041], [0.358, 5.767, 6.173], [0.782, 3.257, 10.035], [0.848, 9.035, 10.472], [5.62, 6.753, 7.635], [9.351, 6.058, 8.699], [1.422, 5.694, 10.181], [9.296, 4.951, 9.869], [4.083, 9.208, 6.158], [3.89, 5.258, 10.642], [0.006, 4.964, 13.75], [9.804, 0.37, 7.392], [9.606, 7.434, 9.485], [4.896, 7.964, 5.434], [0.142, 5.61, 7.794], [4.504, 1.344, 8.157], [7.88, 0.172, 12.243], [0.371, 6.577, 13.915], [0.369, 1.413, 8.097], [4.37, 0.25, 5.734], [4.005, 4.934, 12.257], [9.456, 5.36, 5.438], [9.086, 5.066, 14.695], [3.315, 7.041, 8.739], [2.054, 10.0, 10.965], [6.499, 0.121, 13.088], [8.207, 6.273, 7.585], [3.06, 4.377, 6.493], [7.349, 2.369, 7.181], [6.227, 7.704, 17.997], [9.837, 5.26, 23.51], [6.34, 8.067, 23.566], [7.953, 10.46, 19.471], [1.09, 9.218, 23.134], [9.839, 0.01, 23.511], [8.087, 3.968, 23.139], [9.821, 3.826, 19.667], [1.089, 7.748, 21.744], [1.087, 5.224, 21.552], [2.837, 5.26, 23.506], [2.868, 3.827, 19.792], [6.4, 4.474, 16.238], [2.839, 1.385, 22.036], [6.786, 10.258, 14.658], [8.09, 9.217, 23.139], [6.335, 2.818, 23.566], [6.338, 1.381, 22.041], [1.088, 3.968, 23.134], [8.086, 2.497, 21.752], [6.483, 3.854, 19.193], [2.839, 6.634, 22.036], [8.141, 5.068, 19.347], [4.597, 10.474, 21.553], [8.122, 6.656, 17.997], [2.839, 8.07, 23.561], [4.594, 5.225, 21.554], [4.589, 3.968, 23.136], [4.569, 6.382, 17.896], [2.904, 6.377, 19.834], [1.104, 10.268, 19.41], [8.089, 7.747, 21.75], [8.725, 3.934, 17.423], [7.868, 1.377, 17.989], [8.088, 5.221, 21.556], [2.871, 7.7, 18.034], [9.954, 7.548, 18.219], [2.862, 2.462, 18.303], [4.591, 7.749, 21.748], [9.836, 1.382, 22.039], [9.677, 9.185, 19.336], [1.116, 6.417, 18.024], [1.001, 3.993, 14.491], [9.86, 6.344, 19.908], [8.088, 10.472, 21.556], [6.148, 2.796, 17.514], [6.338, 5.258, 23.513], [1.154, 3.609, 17.894], [6.316, 6.338, 19.836], [9.868, 7.938, 16.19], [1.087, 10.474, 21.552], [9.964, 2.414, 18.187], [9.842, 8.07, 23.562], [4.64, 10.335, 19.379], [4.592, 9.218, 23.137], [1.086, 2.497, 21.745], [1.133, 4.972, 19.456], [4.66, 1.319, 17.881], [4.546, 8.938, 17.874], [6.47, 9.108, 19.481], [6.34, 6.632, 22.04], [4.589, 2.499, 21.747], [9.838, 6.633, 22.038], [6.339, 0.008, 23.515], [2.84, 0.011, 23.505], [3.524, 3.8, 15.184], [2.836, 2.82, 23.56], [5.989, 7.408, 15.963], [4.601, 5.044, 19.438], [2.896, 1.136, 19.884], [9.839, 2.82, 23.563], [9.834, 1.158, 19.847], [4.343, 3.817, 17.757], [7.436, 2.259, 15.73], [2.27, 7.856, 14.017], [2.773, 9.135, 19.579], [2.928, 7.337, 15.952], [7.91, 0.586, 16.253], [1.067, 9.637, 14.775], [4.558, 5.627, 15.681], [8.06, 7.852, 14.166], [2.18, 1.707, 14.154], [6.282, 1.07, 19.994], [7.038, 8.612, 15.312], [8.019, 3.978, 15.788], [7.45, 9.397, 16.929], [1.06, 0.516, 13.638], [9.659, 0.49, 16.308], [1.097, 9.012, 17.673], [1.201, 1.164, 17.971], [9.354, 7.009, 14.799], [0.18, 9.587, 16.229]]}, "structure_after_r2SCAN": {"cell_angstrom": [10.5, 10.5, 29.0], "elements": "Si Si Si O O O O O Si O O O O O O O O O Si O Si O O O Si O O O O O Si O Si O O Si Si O Si Si Si O O O Si O O O Si O O Si O Si Si O O O O O O O O Si O O O Si Si O Si Si Hf O O Hf Hf O Hf O O O O O O Hf O Hf O Hf Hf O O Hf Hf O O O O Hf O O Hf O O O O Hf Hf Hf O Hf O O O O O Hf O O O O O Hf O Hf Hf O Hf O O O Hf O Hf O O O O O Hf O O O O O Gd O O Al O Gd O O O Al Al O Al O O O Al Al", "tags": "10100011001001011011010010101011010110001111011001101101000110010101100012212221222112122222121212221112112111221111212111212122111122222121112111111111111111111111", "positions_angstrom": [[5.16, 9.456, 10.737], [5.356, 6.507, 6.053], [5.549, 1.608, 9.374], [4.18, 5.397, 5.892], [1.628, 4.806, 5.82], [1.114, 8.47, 7.987], [5.221, 2.547, 10.644], [5.463, 4.247, 12.534], [8.049, 5.33, 6.265], [6.78, 2.412, 8.718], [10.079, 1.392, 12.928], [6.089, 2.103, 6.201], [2.906, 4.525, 8.116], [2.822, 3.809, 12.576], [0.042, 10.028, 6.188], [7.738, 2.758, 11.921], [3.727, 6.21, 13.213], [6.75, 5.894, 5.459], [2.867, 5.591, 9.384], [5.555, 9.5, 12.32], [1.043, 8.726, 6.395], [5.514, 8.067, 9.97], [2.514, 9.02, 5.835], [9.442, 9.755, 8.521], [0.442, 1.76, 9.69], [4.476, 9.098, 7.739], [3.558, 9.586, 10.513], [7.927, 3.803, 6.773], [2.026, 9.997, 12.515], [8.487, 1.21, 6.97], [0.233, 4.65, 10.554], [1.717, 0.982, 10.312], [0.017, 8.71, 9.145], [10.363, 4.595, 12.124], [3.513, 2.834, 6.179], [2.402, 3.293, 14.097], [8.843, 1.489, 11.896], [0.571, 7.324, 5.734], [4.574, 1.642, 6.552], [4.758, 7.742, 8.573], [6.078, 2.825, 12.018], [9.513, 1.435, 10.403], [5.931, 0.158, 9.981], [5.714, 1.568, 12.991], [0.358, 5.767, 6.173], [0.804, 3.288, 9.956], [0.866, 9.06, 10.458], [5.62, 6.753, 7.635], [9.351, 6.058, 8.699], [1.414, 5.716, 10.166], [9.284, 4.942, 9.851], [4.083, 9.208, 6.158], [3.883, 5.246, 10.615], [-0.043, 4.983, 13.672], [9.804, 0.37, 7.392], [9.613, 7.431, 9.487], [4.896, 7.964, 5.434], [0.142, 5.61, 7.794], [4.504, 1.344, 8.157], [7.874, 0.21, 12.188], [0.305, 6.603, 13.775], [0.369, 1.413, 8.097], [4.37, 0.25, 5.734], [3.968, 4.924, 12.224], [9.456, 5.36, 5.438], [9.014, 5.113, 14.555], [3.315, 7.041, 8.739], [2.074, 10.043, 10.92], [6.496, 0.147, 13.036], [8.207, 6.273, 7.585], [3.06, 4.377, 6.493], [7.349, 2.369, 7.181], [6.143, 7.788, 17.888], [9.768, 5.346, 23.29], [6.271, 8.153, 23.346], [7.868, 10.534, 19.259], [1.022, 9.304, 22.914], [9.77, 0.096, 23.291], [8.019, 4.053, 22.919], [9.754, 3.914, 19.473], [1.02, 7.834, 21.524], [1.018, 5.31, 21.332], [2.769, 5.346, 23.286], [2.787, 3.929, 19.583], [6.336, 4.543, 16.086], [2.77, 1.47, 21.816], [6.808, 10.315, 14.605], [8.022, 9.303, 22.919], [6.267, 2.903, 23.346], [6.269, 1.467, 21.821], [1.019, 4.054, 22.914], [8.017, 2.582, 21.532], [6.42, 3.965, 19.003], [2.771, 6.72, 21.816], [8.08, 5.143, 19.157], [4.528, 10.559, 21.333], [8.047, 6.738, 17.838], [2.771, 8.156, 23.341], [4.525, 5.31, 21.334], [4.52, 4.054, 22.916], [4.482, 6.492, 17.75], [2.823, 6.47, 19.647], [1.023, 10.375, 19.21], [8.02, 7.833, 21.53], [8.665, 4.013, 17.241], [7.784, 1.481, 17.811], [8.019, 5.307, 21.336], [2.793, 7.803, 17.888], [9.865, 7.637, 18.057], [2.792, 2.574, 18.098], [4.522, 7.834, 21.528], [9.768, 1.468, 21.819], [9.597, 9.275, 19.159], [1.036, 6.529, 17.854], [0.953, 4.04, 14.449], [9.79, 6.422, 19.71], [8.019, 10.558, 21.336], [6.072, 2.872, 17.355], [6.269, 5.344, 23.293], [1.08, 3.71, 17.704], [6.239, 6.431, 19.647], [9.767, 7.994, 16.026], [1.018, 10.559, 21.332], [9.907, 2.508, 18.001], [9.773, 8.155, 23.342], [4.561, 10.445, 19.18], [4.524, 9.304, 22.917], [1.018, 2.583, 21.525], [1.059, 5.066, 19.255], [4.578, 1.414, 17.675], [4.477, 9.028, 17.718], [6.38, 9.207, 19.333], [6.271, 6.717, 21.82], [4.52, 2.584, 21.527], [9.769, 6.719, 21.818], [6.27, 0.094, 23.295], [2.771, 0.096, 23.285], [3.462, 3.8, 15.156], [2.768, 2.906, 23.34], [5.955, 7.5, 15.867], [4.528, 5.132, 19.252], [2.83, 1.242, 19.673], [9.77, 2.905, 23.343], [9.76, 1.247, 19.634], [4.296, 3.917, 17.604], [7.37, 2.335, 15.552], [2.214, 7.925, 13.88], [2.684, 9.247, 19.389], [2.855, 7.445, 15.822], [7.843, 0.677, 16.108], [0.922, 9.658, 14.614], [4.498, 5.699, 15.55], [7.982, 7.905, 14.014], [2.115, 1.733, 14.155], [6.209, 1.17, 19.776], [7.054, 8.661, 15.246], [7.939, 4.04, 15.625], [7.442, 9.474, 16.861], [1.016, 0.571, 13.559], [9.594, 0.582, 16.173], [1.001, 9.104, 17.506], [1.14, 1.27, 17.783], [9.284, 7.057, 14.627], [0.068, 9.651, 16.08]]}, "run_times": ["melt and quench of 2 cells with the learned potential PET-MAD, 64 runs (164 atoms): 2,095 to 5,584 s each on 4 vCPUs (AMD EPYC, Intel Xeon).", "r²SCAN relaxation in VASP, 128 runs (164 atoms): 663 to 18,390 s each on 16 vCPUs (AMD EPYC, Intel Xeon).", "HSE06 single point in VASP, 4 runs (164 atoms): 1,049 to 1,639 s each on 16 vCPUs (AMD EPYC, Intel Xeon)."]}